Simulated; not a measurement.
{"material": "amorphous SiO₂/largely crystalline HfO₂ with an oxide layer of 75% Mo and 25% Ba", "family": "dipole layers between amorphous silica and largely crystalline hafnia", "design": {"dopant": "Mo", "codopant": "Ba", "share": 25}, "added_cations_1e14_per_cm2": {"Ba": 1.81, "Mo": 5.44}, "method": "Learned potentials made this structure. NEP89 quenched the two films, and PET-MAD relaxed them, and then, with every mass set to 25 u, melted the middle of the stack at 5000 K, held it at 3200 K for 4.5 ps, cooled it to 1400 K in 9 ps and then to 100 K, and relaxed it. r²SCAN at 500 eV (PAW, Γ point, dipole correction) then relaxed it for up to 12 steps, towards 0.12 eV/Å. Atoms tagged 0 stayed where the potentials put them, and those tagged 2 moved as one body. The undoped stacks' and crystalline oxides' values were calculated beforehand in the DFT code, with the same PAW files. A threshold shift is the vacuum step of a blank, which is the same stack with a layer of HfO₂, less this stack's.", "check_against_measurements": "This method missed its check: for six elements, differences between mean shifts were 0.32 V off, where 0.25 was allowed and predicting no change gives 0.44. That supports a large change's direction, and not its size. The other quantities are unchecked. No measured shift was compared for Ba. No measured shift was compared for Mo.", "limits": "There is no silicon channel, gate metal or fixed charge, and the layer was put at the interface by hand. The potentials have no explicit long-range electrostatics. PET-MAD's energies favour large dipoles more than r²SCAN's do, so it probably exaggerates differences between layers. The slab's free faces can set its gap. The melt's height is fixed by an assumed volume for each oxide, which the added thickness mostly repeats.", "note": "This is one small glass. Its step scatters from glass to glass by 0.6 to 1.2 V, depending on the layer, so only the mean of many is a prediction. A state's shares are as the DFT code divides it among the atoms, and another division would give other shares.", "zero_of_the_shifts": "The blank only adds HfO₂ to HfO₂, which should shift nothing, yet its vacuum step lies 0.26 ± 0.05 V from that of the stack with no layer, for an unknown cause. So the zero of these shifts is unsure by about that much, and those from the blank were mostly more negative than the measured ones.", "threshold_shift_of_all_cells_V": {"mean": -0.727, "standard_error": 0.089, "cells": 125, "mean_from_the_stack_with_no_layer": -0.458}, "r2SCAN": {"vacuum_step_hafnia_less_silica_eV": -1.804, "slab_gap_eV": 1.365, "highest_filled_state_shares": {"O": 0.94, "Si": 0.05, "Hf": 0.0, "Mo": 0.0, "Ba": 0.01}, "lowest_empty_state_shares": {"O": 0.41, "Si": 0.0, "Hf": 0.02, "Mo": 0.57, "Ba": 0.0}, "threshold_shift_V": 0.453, "largest_force_left_eV_per_angstrom": 1.286, "dopants": {"Ba": {"effective_coordination_number": 4.64, "oxygen_bond_angstrom": 2.633, "share_of_its_oxygens_on_Si": 0.6, "share_of_its_oxygens_on_Hf": 0.1}, "Mo": {"effective_coordination_number": 3.99, "oxygen_bond_angstrom": 1.786, "share_of_its_oxygens_on_Si": 0.04, "share_of_its_oxygens_on_Hf": 0.54}}, "Si_O_Si_bridges": 46, "oxygens_on_one_Si": 4, "O_O_bonds": 0}, "structure_from_the_learned_potentials": {"cell_angstrom": [10.5, 10.5, 30.0], "elements": "O O O O Si O O Si O Si O Si O O O O O Si Si O O Si Si Si O Si O O O Si O O O Si Si O O O Si O Si O O Si O Si O O Si O O O O O Si O O O O O O Si O Si Si O O O Si O O Si O O Hf O O O O O Hf O Hf Hf O O O Hf Hf O Hf Hf O O Hf Hf O O O O O O O O O Hf O O Hf Hf O O O O O O O Hf O O O Hf Hf Hf O Hf Hf O O O Hf O O O Hf O O O Hf O Hf O Hf O O Mo O O O Mo O Ba O Ba Mo O O O Mo O O O O Mo O O O O Mo O O O", "tags": "1110101011001110101010100111111101010000011100000000000110011100111100011122121222121121222221111111221212212122121121211121112222122112211121221111111111111111111111111111", "positions_angstrom": [[2.662, 6.046, 11.362], [7.735, 8.236, 9.588], [9.87, 2.334, 11.906], [5.884, 2.443, 5.376], [0.775, 1.779, 11.364], [0.564, 1.267, 5.291], [7.224, 2.181, 12.101], [8.22, 1.629, 8.177], [8.904, 6.029, 9.188], [3.736, 5.52, 10.256], [4.979, 0.571, 7.142], [3.121, 4.092, 7.559], [6.609, 8.658, 12.071], [0.586, 9.444, 9.594], [0.972, 8.06, 11.81], [8.508, 2.124, 5.137], [9.162, 9.336, 11.471], [9.2, 8.319, 5.754], [1.566, 8.39, 8.85], [8.0, 7.351, 5.148], [5.49, 0.568, 9.837], [5.835, 0.018, 8.395], [7.891, 8.323, 11.209], [1.862, 1.843, 8.654], [3.276, 1.653, 5.508], [4.457, 7.903, 8.836], [8.424, 1.945, 9.728], [3.112, 5.06, 8.848], [0.05, 5.542, 11.298], [1.2, 6.635, 11.042], [8.318, 4.232, 10.975], [1.167, 6.945, 9.453], [7.012, 6.582, 7.425], [9.013, 5.638, 10.757], [3.934, 6.487, 6.046], [3.113, 8.711, 9.342], [9.583, 1.3, 7.373], [5.411, 6.386, 5.352], [4.66, 1.943, 6.326], [0.157, 7.94, 5.104], [6.974, 6.236, 5.823], [0.95, 0.216, 11.836], [3.182, 1.98, 9.697], [8.448, 2.645, 11.169], [1.915, 0.639, 7.562], [9.534, 1.0, 5.77], [1.792, 3.168, 7.691], [2.84, 7.321, 5.187], [8.152, 7.243, 8.385], [7.395, 0.229, 7.988], [2.162, 9.77, 5.301], [4.149, 7.168, 7.488], [7.429, 4.682, 5.505], [3.195, 5.057, 6.271], [1.643, 8.293, 5.684], [4.648, 2.205, 12.303], [4.767, 6.765, 9.989], [9.048, 9.944, 5.503], [7.467, 2.858, 7.418], [8.314, 6.788, 11.675], [4.272, 4.138, 10.849], [6.044, 3.008, 12.886], [4.41, 3.12, 7.415], [1.981, 0.748, 5.917], [3.563, 2.72, 11.139], [0.668, 1.803, 9.733], [5.608, 8.904, 8.452], [2.086, 2.617, 11.866], [7.337, 3.072, 5.81], [9.196, 7.953, 7.357], [1.437, 8.235, 7.281], [0.246, 9.396, 11.196], [1.253, 4.795, 16.021], [8.696, 4.273, 16.074], [2.18, 0.502, 24.468], [0.428, 6.9, 24.892], [2.67, 9.528, 16.665], [2.184, 9.748, 22.883], [0.069, 9.705, 16.365], [5.681, 9.756, 22.88], [9.179, 0.503, 24.466], [5.68, 7.229, 23.081], [9.225, 4.684, 20.792], [5.68, 0.506, 24.464], [8.65, 7.98, 15.116], [2.336, 2.926, 19.421], [5.68, 1.979, 23.074], [0.328, 7.206, 19.494], [7.431, 8.342, 23.364], [7.431, 4.46, 24.837], [5.68, 5.755, 24.469], [0.432, 3.088, 23.366], [3.932, 4.459, 24.84], [0.383, 3.318, 21.182], [9.323, 9.795, 20.756], [10.305, 5.002, 17.381], [1.985, 0.568, 18.71], [4.586, 1.025, 17.372], [2.668, 7.091, 14.684], [6.417, 2.638, 14.508], [0.43, 4.458, 24.837], [9.181, 7.224, 23.071], [9.45, 8.68, 19.079], [7.433, 6.902, 24.891], [7.485, 9.026, 21.247], [7.431, 3.092, 23.363], [2.18, 7.221, 23.077], [8.957, 1.02, 19.803], [3.929, 8.34, 23.367], [7.436, 2.225, 19.33], [7.431, 9.71, 24.839], [0.429, 9.708, 24.834], [7.464, 3.322, 21.1], [2.18, 1.971, 23.076], [6.174, 0.754, 19.781], [7.356, 2.145, 17.279], [3.928, 6.901, 24.896], [4.046, 1.614, 19.291], [9.182, 1.974, 23.076], [10.348, 6.985, 17.267], [3.897, 3.493, 21.318], [2.159, 4.583, 20.645], [3.93, 3.092, 23.365], [3.968, 7.561, 18.908], [3.894, 8.441, 21.275], [0.444, 1.984, 19.57], [2.18, 5.752, 24.469], [5.68, 4.507, 22.882], [3.93, 1.651, 24.892], [3.932, 9.71, 24.841], [5.552, 9.658, 20.775], [7.429, 1.653, 24.889], [9.178, 9.752, 22.881], [5.107, 8.293, 17.143], [5.481, 4.572, 20.705], [9.181, 4.501, 22.879], [0.43, 1.649, 24.895], [0.441, 8.513, 21.205], [2.321, 9.749, 20.648], [5.472, 3.114, 19.303], [9.18, 5.754, 24.463], [7.696, 7.252, 17.466], [0.431, 8.338, 23.363], [2.183, 4.5, 22.884], [3.791, 0.65, 21.022], [4.419, 9.861, 16.612], [1.934, 1.338, 15.604], [4.119, 9.636, 19.118], [9.045, 5.978, 19.158], [7.858, 2.707, 15.672], [1.156, 5.262, 18.84], [4.563, 10.035, 11.825], [4.873, 9.982, 14.951], [6.331, 6.708, 13.923], [1.242, 0.497, 16.881], [7.315, 5.862, 20.847], [9.015, 1.662, 15.058], [5.977, 7.897, 19.614], [7.198, 6.648, 19.063], [4.179, 4.888, 15.195], [6.084, 4.571, 12.839], [2.073, 8.131, 19.263], [0.132, 1.792, 17.512], [9.044, 8.553, 16.684], [3.305, 6.416, 17.392], [6.068, 5.431, 18.603], [9.342, 3.499, 19.058], [3.866, 5.809, 20.18], [2.829, 5.78, 15.773], [0.649, 0.486, 20.882], [0.398, 5.87, 21.074], [7.939, 9.803, 17.002]]}, "structure_after_r2SCAN": {"cell_angstrom": [10.5, 10.5, 30.0], "elements": "O O O O Si O O Si O Si O Si O O O O O Si Si O O Si Si Si O Si O O O Si O O O Si Si O O O Si O Si O O Si O Si O O Si O O O O O Si O O O O O O Si O Si Si O O O Si O O Si O O Hf O O O O O Hf O Hf Hf O O O Hf Hf O Hf Hf O O Hf Hf O O O O O O O O O Hf O O Hf Hf O O O O O O O Hf O O O Hf Hf Hf O Hf Hf O O O Hf O O O Hf O O O Hf O Hf O Hf O O Mo O O O Mo O Ba O Ba Mo O O O Mo O O O O Mo O O O O Mo O O O", "tags": "1110101011001110101010100111111101010000011100000000000110011100111100011122121222121121222221111111221212212122121121211121112222122112211121221111111111111111111111111111", "positions_angstrom": [[2.664, 6.084, 11.342], [7.727, 8.231, 9.58], [9.85, 2.361, 11.889], [5.884, 2.443, 5.376], [0.745, 1.774, 11.35], [0.564, 1.267, 5.291], [7.225, 2.102, 12.076], [8.22, 1.629, 8.177], [8.884, 6.008, 9.186], [3.742, 5.492, 10.278], [4.979, 0.571, 7.142], [3.121, 4.092, 7.559], [6.573, 8.618, 12.05], [0.601, 9.432, 9.602], [0.938, 8.036, 11.809], [8.508, 2.124, 5.137], [9.141, 9.324, 11.45], [9.2, 8.319, 5.754], [1.567, 8.374, 8.85], [8.0, 7.351, 5.148], [5.468, 0.521, 9.842], [5.835, 0.018, 8.395], [7.866, 8.324, 11.2], [1.862, 1.843, 8.654], [3.276, 1.653, 5.508], [4.476, 7.882, 8.837], [8.42, 1.997, 9.716], [3.129, 5.023, 8.876], [0.041, 5.504, 11.271], [1.179, 6.616, 11.026], [8.223, 4.258, 11.052], [1.139, 6.931, 9.439], [7.012, 6.582, 7.425], [9.0, 5.622, 10.754], [3.934, 6.487, 6.046], [3.117, 8.664, 9.359], [9.583, 1.3, 7.373], [5.411, 6.386, 5.352], [4.66, 1.943, 6.326], [0.157, 7.94, 5.104], [6.974, 6.236, 5.823], [0.903, 0.215, 11.838], [3.182, 1.994, 9.649], [8.413, 2.657, 11.176], [1.915, 0.639, 7.562], [9.534, 1.0, 5.77], [1.792, 3.168, 7.691], [2.84, 7.321, 5.187], [8.152, 7.243, 8.385], [7.395, 0.229, 7.988], [2.162, 9.77, 5.301], [4.149, 7.168, 7.488], [7.429, 4.682, 5.505], [3.195, 5.057, 6.271], [1.643, 8.293, 5.684], [4.583, 1.928, 12.089], [4.792, 6.728, 9.988], [9.048, 9.944, 5.503], [7.467, 2.858, 7.418], [8.3, 6.783, 11.66], [4.274, 4.127, 10.944], [5.892, 2.474, 12.964], [4.41, 3.12, 7.415], [1.981, 0.748, 5.917], [3.538, 2.681, 11.099], [0.661, 1.785, 9.721], [5.609, 8.894, 8.434], [2.062, 2.611, 11.828], [7.337, 3.072, 5.81], [9.196, 7.953, 7.357], [1.437, 8.235, 7.281], [0.224, 9.384, 11.196], [0.873, 2.614, 15.443], [8.416, 2.274, 15.676], [1.869, -1.61, 23.834], [0.117, 4.789, 24.259], [2.348, 7.611, 16.039], [1.873, 7.637, 22.25], [-0.255, 7.849, 15.819], [5.37, 7.644, 22.247], [8.868, -1.608, 23.832], [5.37, 5.117, 22.448], [8.896, 2.611, 20.191], [5.369, -1.606, 23.831], [8.843, 5.839, 14.563], [1.972, 0.88, 18.834], [5.369, -0.133, 22.441], [0.056, 5.121, 18.884], [7.121, 6.231, 22.73], [7.12, 2.349, 24.204], [5.369, 3.644, 23.835], [0.121, 0.977, 22.732], [3.621, 2.348, 24.207], [0.066, 1.226, 20.579], [9.016, 7.703, 20.117], [10.042, 2.874, 16.837], [1.548, -1.544, 18.169], [4.08, -0.881, 17.02], [2.581, 4.6, 14.019], [6.054, 1.249, 14.167], [0.12, 2.347, 24.204], [8.87, 5.112, 22.438], [9.208, 6.645, 18.393], [7.123, 4.791, 24.257], [7.185, 6.909, 20.587], [7.12, 0.981, 22.73], [1.87, 5.11, 22.444], [8.673, -1.109, 19.087], [3.618, 6.229, 22.734], [7.133, 0.136, 18.715], [7.12, 7.599, 24.205], [0.118, 7.596, 24.201], [7.187, 1.212, 20.512], [1.87, -0.14, 22.443], [5.869, -1.28, 19.265], [7.052, 0.007, 16.67], [3.618, 4.79, 24.262], [3.722, -0.206, 18.916], [8.871, -0.137, 22.443], [10.131, 4.89, 16.728], [3.64, 1.312, 20.636], [1.83, 2.531, 20.049], [3.619, 0.98, 22.732], [3.685, 5.394, 18.223], [3.572, 6.37, 20.64], [0.092, -0.118, 19.002], [1.869, 3.64, 23.836], [5.369, 2.395, 22.249], [3.619, -0.46, 24.258], [3.621, 7.598, 24.208], [5.238, 7.55, 20.117], [7.119, -0.459, 24.256], [8.867, 7.64, 22.247], [4.694, 6.24, 16.475], [5.228, 2.544, 20.106], [8.871, 2.389, 22.246], [0.12, -0.462, 24.262], [0.123, 6.418, 20.566], [1.994, 7.667, 19.998], [5.262, 1.127, 18.696], [8.869, 3.643, 23.83], [7.474, 5.18, 16.82], [0.121, 6.226, 22.73], [1.872, 2.389, 22.251], [3.466, -1.475, 20.411], [4.073, 7.932, 16.257], [1.661, -0.646, 14.938], [3.876, 7.488, 18.432], [8.763, 3.929, 18.585], [7.517, 0.817, 15.153], [0.898, 3.196, 18.292], [4.443, 9.804, 11.765], [4.741, 8.302, 14.689], [6.37, 6.356, 13.756], [0.968, -1.399, 16.269], [6.988, 3.759, 20.211], [8.519, -0.212, 14.284], [5.668, 5.784, 18.959], [6.923, 4.573, 18.383], [3.632, 2.147, 14.768], [5.833, 3.957, 13.51], [1.814, 6.012, 18.623], [-0.019, 0.002, 16.888], [8.927, 6.491, 16.131], [3.114, 4.119, 16.791], [5.807, 3.37, 17.89], [9.014, 1.422, 18.484], [3.583, 3.699, 19.609], [2.562, 3.384, 15.206], [0.304, -1.6, 20.346], [0.099, 3.784, 20.495], [7.589, 7.55, 16.118]]}, "run_times": ["melt and quench of 2 cells with the learned potential PET-MAD, 64 runs (172 atoms): 2,215 to 5,011 s each on 4 vCPUs (AMD EPYC, Intel Xeon).", "r²SCAN relaxation, 128 runs (172 atoms): 112 to 2,247 s each on 16 vCPUs (AMD EPYC, Intel Xeon).", "HSE06 single point, 4 runs (172 atoms): 556 to 752 s each on 16 vCPUs (AMD EPYC, Intel Xeon)."]}